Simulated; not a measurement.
{"formula": "Eu2VO4(SO4)", "space_group": "I-4m2", "property": "Bader charges", "method": {"name": "r²SCAN, with Bader's analysis of the density", "program": "our DFT code", "known_error": "In our tests on over 100 crystals, our DFT code's and VASP's mean charges of an element differed by 0.01 e in the median, and by about 0.3 e at most, in perchlorates, where our DFT code's match a calculation with all the electrons."}, "notes": ["Sites are numbered by element in the order of the structure's list, and are given only where an element's atoms differ by 0.05 e or more.", "A Bader charge is not an oxidation state: in a salt it's usually smaller, and in an alloy it also counts how the atoms share the space.", "Our own script averages the atoms' charges, and gives any maximum of the density on a bond between two like atoms of a non-metal or metalloid to those atoms.", "Electrons between the atoms, as in an electride, count as an atom's unless the density has a maximum there.", "The remaining notes are on the crystal's structure and ground state.", "r²SCAN can make the volume of a compound of divalent Eu 5% too small. It also binds trivalent Eu too weakly, by about 0.6 eV for each Eu atom beyond its usual error, in our test against measurement.", "r²SCAN can choose the wrong magnetic order in a metal."], "caution": "The crystal's structure or ground state is in some doubt; see the notes after the results.", "values": {"mean_charges_e": {"Eu": 1.99, "V": 2.26, "S": 4.09, "O": -1.29}, "charges_of_unlike_sites_e": {"O1": -1.14, "O2": -1.44}, "mean_basin_volumes_Å3": {"Eu": 16.0, "V": 7.5, "S": 3.4, "O": 15.6}}, "structure": {"cell": {"a": 7.283, "c": 6.338}, "sites": [["Eu", "2a", 0, 0, 0], ["Eu", "2c", 0, 0.5, 0.25], ["V", "2b", 0, 0, 0.5], ["S", "2d", 0, 0.5, 0.75], ["O", "8i", 0.1817, 0, 0.6715], ["O", "8i", 0.3374, 0, 0.1096]], "relaxed_in": "r²SCAN", "starting_structure": "a calculated one, made by putting other elements into a structure from the Materials Project or the Crystallography Open Database and relaxing it with the learned potential PET-OMat"}, "ground_state": {"method": "r²SCAN", "program": "our DFT code", "energy_above_hull_meV_per_atom": 0, "magnetic_order": "antiferromagnetic"}, "notes_on_the_results": {"notes": ["The remaining notes are on the crystal's structure and ground state.", "Its Eu has a moment of about 6 μB, which marks it as trivalent, or nearly so. The real trivalent ion has no moment in its ground state, since its orbital moment, which is left out here, cancels its spin. r²SCAN also puts its one empty majority-spin 4f level at or just above the Fermi level, which closes any real gap or makes it far too narrow.", "The ground state's Fermi level lies less than 0.1 eV above a gap of about 0.3 eV, with 2 electrons between them for every 24 atoms, and less than 0.1 eV below a gap of about 1.4 eV, with 2 holes between them for every 24 atoms. r²SCAN puts europium's filled 4f states too high, which often closes a gap. In that functional the crystal's electrons nearly fill whole bands, so the real one may well be a semiconductor."]}, "run_times": {"this_property": ["Our DFT code, r²SCAN single point with Bader charges, with its SCF unconverged (24 atoms, 256 k-points, spin-polarised): 14 min on 16 vCPUs (Intel Xeon).", "Our DFT code, r²SCAN single point with Bader charges (24 atoms, 256 k-points, spin-polarised): 21 min on 32 vCPUs (Intel Xeon).", "Together these used 15 vCPU-hours."]}}